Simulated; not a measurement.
{"series": "Substitutional N at the perfect 60° dislocation (glide set) in diamond-cubic elements", "what_changes": "the host", "about": "These values are gathered from the members' own records, and the series may have further members that aren't given here. A pair of members is compared in the methods that have both. The methods disagree on it if two put it in opposite orders, each by more than any stated margin, and it's otherwise too close to tell if one is within that margin. Signs are counted likewise. A percentage is null where the mean size is within the margin. Agreement between methods doesn't show that they're right.", "quantities": [{"quantity": "the binding energy at the best place found, with the Fermi level at mid-gap unless a note says otherwise, in eV (positive for attraction)", "methods_and_checks": ["Plane-wave PAW DFT, on periodic arrays of dislocations 1 to 4 nm apart. r²SCAN relaxed the structures, and the other methods are single points. This kind of calculation missed its small check against measurements. In Si, r²SCAN binds neutral O 44% and neutral B 90% more strongly than measured, and neutral Au 53% more weakly, though measurements average over sites. A weaker check of sites, mostly against images of nitride alloys, passed with 9 of 10: in eight cases in GaN, AlN and diamond (four from one experiment) r²SCAN puts the solute on the observed side of the core, as its size alone would, and in GaN it picks the dislocation that gathers more Al, but not the one that gathers more Mg. Binding energies in other hosts, and the charge levels, are unchecked."], "members": [{"member": "diamond", "note": "Its charge is 0 at the core and +1 in the perfect crystal.", "r²SCAN": 2.9, "HSE06": 2.69, "dielectric-dependent r²SCAN hybrid": 2.97}, {"member": "Si", "note": "In r²SCAN the clean cell would itself take up charge at that Fermi level, so the neutral line isn't the true reference there.", "r²SCAN": 2.13, "HSE06": 2.18, "dielectric-dependent r²SCAN hybrid": 2.2}], "agreement": {"margin": 0.03, "all methods": {"on_each_member's_sign": {"agree": 2, "disagree": 0}, "on_each_pair's_order": {"agree": 1, "disagree": 0}}, "HSE06 against r²SCAN": {"on_each_member's_sign": {"agree": 2, "disagree": 0}, "on_each_pair's_order": {"agree": 1, "disagree": 0}, "mean_difference": -0.08, "mean_absolute_difference_as_percent_of_the_mean_size": 5.2, "mean_absolute_difference_in_changes_between_members_as_percent_of_their_mean_size": 33.8}, "dielectric-dependent r²SCAN hybrid against r²SCAN": {"on_each_member's_sign": {"agree": 2, "disagree": 0}, "on_each_pair's_order": {"agree": 1, "disagree": 0}, "mean_difference": 0.07, "mean_absolute_difference_as_percent_of_the_mean_size": 2.8, "mean_absolute_difference_in_changes_between_members_as_percent_of_their_mean_size": 0.0}}}]}